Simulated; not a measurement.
{"formula": "Bi16O25", "space_group": "I-42m", "property": "Bader charges", "method": {"name": "r²SCAN, with Bader's analysis of the density", "program": "our DFT code", "known_error": "In our tests on over 100 crystals, our DFT code's and VASP's mean charges of an element differed by 0.01 e in the median, and by about 0.3 e at most, in perchlorates, where our DFT code's match a calculation with all the electrons."}, "notes": ["Sites are numbered by element in the order of the structure's list, and are given only where an element's atoms differ by 0.05 e or more.", "A Bader charge is not an oxidation state: in a salt it's usually smaller, and in an alloy it also counts how the atoms share the space.", "Our own script averages the atoms' charges, and gives any maximum of the density on a bond between two like atoms of a non-metal or metalloid to those atoms.", "The values leave out spin–orbit coupling.", "The remaining notes are on the crystal's structure and ground state.", "Where the moments lie on non-metals, the gap in r²SCAN can be far narrower than a hybrid functional's.", "r²SCAN can choose the wrong magnetic order, or give one to a crystal that really has none."], "caution": "The crystal's structure or ground state is in some doubt; see the notes after the results.", "structure": {"cell": {"a": 11.036, "c": 11.213}, "sites": [["Bi", "8i", 0.124, 0.124, 0.3741], ["Bi", "8i", 0.1313, 0.1313, 0.8849], ["Bi", "16j", 0.1287, 0.371, 0.6296], ["O", "2a", 0, 0, 0], ["O", "8f", 0.2968, 0, 0], ["O", "8g", 0.3009, 0, 0.5], ["O", "8i", 0.2444, 0.2444, 0.2941], ["O", "8i", 0.2465, 0.2465, 0.5483], ["O", "16j", 0.0017, 0.1992, 0.7547]], "relaxed_in": "r²SCAN", "starting_structure": "a calculated one from the Materials Project"}, "values": {"mean_charges_e": {"Bi": 1.92, "O": -1.23}, "charges_of_unlike_sites_e": {"Bi1": 1.86, "Bi2": 2.07, "Bi3": 1.88, "O1": -1.06, "O2": -1.25, "O3": -1.27, "O4": -1.2, "O5": -1.2, "O6": -1.25}, "mean_basin_volumes_Å3": {"Bi": 20.0, "O": 14.5}}, "ground_state": {"method": "r²SCAN", "program": "our DFT code", "energy_above_hull_meV_per_atom": 45, "magnetic_order": "ferromagnetic"}, "notes_on_the_results": {"notes": ["The remaining notes are on the crystal's structure and ground state.", "The ground state's band edges weren't searched for again with spin–orbit coupling, so its gap with that may be too wide."]}, "run_times": {"this_property": ["Our DFT code, r²SCAN single point with Bader charges (41 atoms, 4×4×4 k-mesh, spin-polarised): 81 s on 16 vCPUs (AMD EPYC)."]}}